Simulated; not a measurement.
{"material": "Au₃Cu on 4H-SiC(0001)", "family": "contacts to silicon carbide", "design": {"semiconductor": "4H-SiC", "face": "(0001)", "contact": "Au3Cu"}, "name": "Au₃Cu on 4H-SiC(0001)", "semiconductor": "4H-SiC", "semiconductor_face": "(0001)", "contact": "Au3Cu", "contact_structure": "relaxed from COD 1510492", "contact_space_group": "Pm-3m", "spin": "none, so any magnetic order is left out", "terminating_element": null, "segregated_element": null, "method": "Periodic cells of alternating semiconductor and contact, each with two interfaces and its own orientation of the contact, which takes the strain. The learned potential PET-MAD chose each cell's endings and arrangement. Our DFT code then relaxed all but the semiconductor's middle in r²SCAN (PAW, 480 eV). That build's own runs of the bulk crystals set its energies and levels against tables of the crystals' lattices, energies of formation and HSE06 band edges. Those tables and the comparison with measurements were made beforehand, with older builds of our DFT code. The potential searched cell 3 twice, on slabs with 6 and with 12 Å of the contact, and the first structure was kept unless the second was over 0.02 J/m² lower by that potential. A barrier joins r²SCAN's Fermi level to the bulk's HSE06 band edges through the electrostatic potential in that middle, with spin–orbit coupling in the valence edge. It is the named face's, and the interface energy is the mean of that face's and the opposite one's. The interface energy is against the bulk semiconductor and the strained contact, whose strain energy is the learned potential's, at the chemical potentials given, which are in the middle of any range that is left free, and against the pure element for any added atoms. That with no reservoir has each cell at the potentials that favour it least, of those that the two crystals allow. A relaxation has settled once its forces are under 0.12 eV/Å and the next step promises under 0.03 eV, or once they are under 0.35 eV/Å and two steps have gained under 0.03 eV.", "check_against_measurements": {"summary": "This method failed its comparison with measurements on such contacts. Against 8 published barriers of cleanly laid or reacted contacts on bare 6H-SiC, it was 0.39 eV off (root mean square), and 0.18 eV too high on average. Seven more, on oxygen-covered 3C-SiC, were 0.71 eV too low. Over all 15, the difference between two contacts was 0.51 eV off, which is worse than the 0.41 eV of predicting none, and had the right sign in only 12 of 23 pairs that differ by 0.2 eV or more. Most compounds, and interface energies, are unchecked. The calculated gaps are 0.11 to 0.14 eV under the measured ones in Hara's thesis (Kyoto University). So these values are this method's, and aren't known to be a real contact's.", "properties": {}}, "notes": ["on this polar face the barrier is rough, as the potential's slope in the semiconductor's middle is followed in a straight line to the face", "every interface is clean and at 0 K; the search lets the outer 3 to 4 Å of each crystal mix, which for a reactive metal can take up most or all of the contact, as that may be only 11 Å thick", "the search is short and can miss the lowest arrangement, and the barriers have no image lowering or band bending", "the k-mesh is shifted to leave out the zone's centre, so states at a band's very edge aren't sampled; a negative barrier means that the Fermi level lies in the band, and its size is rough", "VASP supplied the band edges' small steps from the k-mesh to the true extrema, and the spin–orbit shift", "the search could add or remove outer atoms, so the element that meets the contact needn't be the one that usually ends this face"], "caution": "Some of these results are doubtful; see the notes after them.", "electron_barrier_eV": 1.6, "hole_barrier_eV": 1.53, "hse06_band_gap_eV": 3.14, "interface_energy_J_per_m2": 1.24, "interface_energy_with_no_reservoir_J_per_m2": 1.55, "values_are": "means over the cells", "cells_without_a_result": 0, "barrier_standard_error_eV": 0.16, "barrier_standard_error_is": "from the 0.27 eV by which such a contact's cells usually scatter", "chemical_potentials_against_the_elements_eV": {"Si": -0.36, "C": -0.36, "Au": -0.01, "Cu": -0.05}, "cells": [{"contact_face": "(100)", "contact_strains_percent": [-2.4, -6.1], "area_angstrom2": 73.7, "formula": "C81Au50Cu17Si90", "electron_barrier_eV": 1.69, "hole_barrier_eV": 1.44, "interface_energy_J_per_m2": 1.38, "rough_electron_barrier_at_the_opposite_face_eV": 1.0, "k_mesh": [6, 2, 1], "largest_force_eV_per_angstrom": 0.114, "relaxation_settled": true, "thickest_mixed_layer_angstrom": 0.0, "contact_atoms": 67, "contact_atoms_over_3.6_angstrom_from_the_semiconductors": 48, "structure_from_the_learned_potential": {"lattice_angstrom": [[0.0, 5.327, 0.0], [-13.841, -2.664, 0.0], [-4.054, -2.591, 39.505]], "species": ["Cu", "Cu", "Cu", "Cu", "Cu", "Au", "Au", "Au", "Au", "Au", "Au", "Au", "Au", "Au", "Cu", "Au", "Au", "Si", "Si", "Si", "Si", "Si", "Si", "Si", "Si", "Si", "C", "C", "C", "C", "C", "C", "C", "C", "C", "Si", "Si", "Si", "Si", "Si", "Si", "Si", "Si", "Si", "C", "C", "C", "C", "C", "C", "C", "C", "C", "Si", "Si", "Si", "Si", "Si", "Si", "Si", "Si", "Si", "C", "C", "C", "C", "C", "C", "C", "C", "C", "Si", "Si", "Si", "Si", "Si", "Si", "Si", "Si", "Si", "C", "C", "C", "C", "C", "C", "C", "C", "C", "Si", "Si", "Si", "Si", "Si", "Si", "Si", "Si", "Si", "C", "C", "C", "C", "C", "C", "C", "C", "C", "Si", "Si", "Si", "Si", "Si", "Si", "Si", "Si", "Si", "C", "C", "C", "C", "C", "C", "C", "C", "C", "Si", "Si", "Si", "Si", "Si", "Si", "Si", "Si", "Si", "C", "C", "C", "C", "C", "C", "C", "C", "C", "Si", "Si", "Si", "Si", "Si", "Si", "Si", "Si", "Si", "C", "C", "C", "C", "C", "C", "C", "C", "C", "Si", "Si", "Si", "Si", "Si", "Si", "Si", "Si", "Si", "C", "C", "C", "C", "C", "C", "C", "C", "C", "Si", "Si", "Si", "Si", "Si", "Si", "Si", "Si", "Si", "Au", "Au", "Au", "Au", "Au", "Au", "Au", "Au", "Au", "Cu", "Au", "Au", "Au", "Au", "Au", "Cu", "Cu", "Cu", "Cu", "Cu", "Au", "Au", "Au", "Au", "Au", "Au", "Au", "Au", "Au", "Au", "Cu", "Cu", "Cu", "Cu", "Cu", "Au", "Au", "Au", "Au", "Au", "Au", "Au", "Au", "Au", "Au", "Au", "Au", "Au", "Au", "Au"], "cartesian_positions_angstrom": [[-0.716, 3.098, -16.082], [-11.743, -2.236, -16.088], [-6.268, 3.093, -15.969], [-3.463, 0.186, -15.927], [-9.0, 0.129, -15.912], [-0.714, 0.438, -15.879], [-11.709, 0.414, -15.864], [-6.272, 0.411, -15.729], [-9.051, 2.783, -15.767], [-3.464, 2.832, -15.726], [-1.804, 4.188, -13.858], [-10.578, -1.17, -13.822], [-12.62, 2.09, -13.804], [-13.625, -0.572, -13.798], [-6.0, 2.056, -13.745], [-7.689, -1.159, -13.763], [-4.686, 4.385, -13.714], [-6.302, 0.268, -12.299], [-11.879, 0.26, -12.285], [-0.492, 0.27, -12.274], [-9.192, 0.225, -12.269], [-7.868, 2.283, -12.242], [-4.295, 2.408, -12.23], [-3.096, 0.275, -12.235], [-10.546, 2.323, -12.243], [-1.775, 2.398, -12.209], [-12.269, 0.018, -10.441], [-0.049, 0.026, -10.438], [-6.161, 0.005, -10.427], [-9.217, -0.012, -10.389], [-10.749, 2.655, -10.391], [-7.699, 2.634, -10.381], [-4.593, 2.646, -10.369], [-3.094, 0.002, -10.365], [-1.547, 2.671, -10.359], [-12.319, 1.796, -9.809], [-13.828, -0.866, -9.793], [-7.686, -0.906, -9.786], [-4.627, 4.431, -9.783], [-10.75, -0.894, -9.776], [-6.146, 1.769, -9.753], [-1.559, 4.447, -9.753], [-9.225, 1.759, -9.708], [-3.074, 1.772, -9.686], [-12.315, 1.782, -7.912], [-13.83, -0.881, -7.901], [-7.687, -0.897, -7.894], [-4.621, 4.437, -7.89], [-10.765, -0.892, -7.893], [-6.15, 1.769, -7.874], [-1.54, 4.443, -7.875], [-9.23, 1.767, -7.851], [-3.074, 1.774, -7.834], [-12.303, -1.776, -7.251], [-13.84, 0.891, -7.248], [-10.778, 0.885, -7.246], [-6.153, 3.547, -7.239], [-9.226, -1.777, -7.238], [-7.686, 0.877, -7.234], [-1.526, 0.89, -7.232], [-3.08, 3.557, -7.229], [-4.617, 0.88, -7.226], [-1.53, 0.89, -5.348], [-12.302, -1.777, -5.36], [-13.84, 0.888, -5.357], [-9.228, -1.775, -5.352], [-10.772, 0.887, -5.357], [-6.152, 3.549, -5.35], [-7.689, 0.883, -5.348], [-3.076, 3.556, -5.345], [-4.615, 0.884, -5.343], [-13.836, -0.887, -4.721], [-10.766, -0.888, -4.723], [-12.305, 1.776, -4.722], [-7.69, -0.891, -4.719], [-9.23, 1.774, -4.724], [-4.616, 4.438, -4.716], [-6.153, 1.773, -4.719], [-1.535, 4.44, -4.72], [-3.074, 1.776, -4.721], [-13.841, -0.888, -2.836], [-10.765, -0.888, -2.836], [-12.303, 1.776, -2.836], [-7.69, -0.888, -2.836], [-9.227, 1.776, -2.836], [-4.614, 4.44, -2.836], [-6.152, 1.776, -2.836], [-1.538, 4.44, -2.836], [-3.076, 1.776, -2.836], [-12.303, 0.0, -2.205], [-9.227, 0.0, -2.205], [-10.765, 2.664, -2.205], [-6.152, 0.0, -2.205], [-7.69, 2.664, -2.205], [-3.076, 0.0, -2.205], [-4.614, 2.664, -2.205], [0.0, 0.0, -2.205], [-1.538, 2.664, -2.205], [-12.303, 0.0, -0.312], [-9.227, 0.0, -0.312], [-10.765, 2.664, -0.312], [-6.152, 0.0, -0.312], [-7.69, 2.664, -0.312], [-3.076, 0.0, -0.312], [-4.614, 2.664, -0.312], [0.0, 0.0, -0.312], [-1.538, 2.664, -0.312], [-13.841, -0.888, 0.312], [-10.765, -0.888, 0.312], [-12.303, 1.776, 0.312], [-7.69, -0.888, 0.312], [-9.227, 1.776, 0.312], [-4.614, 4.44, 0.312], [-6.152, 1.776, 0.312], [-1.538, 4.44, 0.312], [-3.076, 1.776, 0.312], [-13.841, -0.888, 2.199], [-10.765, -0.888, 2.199], [-12.303, 1.776, 2.199], [-7.69, -0.888, 2.199], [-9.227, 1.776, 2.199], [-4.614, 4.44, 2.199], [-6.152, 1.776, 2.199], [-1.538, 4.44, 2.199], [-3.076, 1.776, 2.199], [-1.538, 0.888, 2.83], [-12.303, -1.776, 2.83], [-13.841, 0.888, 2.83], [-9.227, -1.776, 2.83], [-10.765, 0.888, 2.83], [-6.152, 3.552, 2.83], [-7.69, 0.888, 2.83], [-3.076, 3.552, 2.83], [-4.614, 0.888, 2.83], [-1.539, 0.891, 4.725], [-12.303, -1.773, 4.724], [-13.84, 0.892, 4.724], [-9.225, -1.774, 4.73], [-10.764, 0.889, 4.725], [-6.151, 3.55, 4.734], [-7.687, 0.888, 4.73], [-3.078, 3.553, 4.728], [-4.615, 0.887, 4.73], [-13.841, -0.884, 5.341], [-10.765, -0.886, 5.346], [-12.3, 1.778, 5.343], [-7.686, -0.887, 5.356], [-9.226, 1.777, 5.348], [-4.616, 4.44, 5.358], [-6.151, 1.772, 5.358], [-1.539, 4.442, 5.342], [-3.079, 1.777, 5.348], [-13.842, -0.885, 7.23], [-1.536, 4.442, 7.232], [-12.298, 1.779, 7.234], [-3.081, 1.778, 7.24], [-9.223, 1.78, 7.24], [-10.768, -0.884, 7.238], [-7.686, -0.885, 7.255], [-6.15, 1.769, 7.258], [-4.615, 4.442, 7.258], [-13.837, 2.666, 7.85], [-1.54, 2.666, 7.852], [-12.309, 0.005, 7.86], [-9.23, 0.003, 7.863], [-10.76, 2.669, 7.862], [-3.07, 0.002, 7.866], [-7.686, 2.664, 7.875], [-4.616, 2.665, 7.881], [-6.152, -0.004, 7.906], [-13.826, 2.667, 9.745], [-1.548, 2.662, 9.749], [-9.245, 0.002, 9.76], [-7.687, 2.656, 9.771], [-10.752, 2.674, 9.768], [-12.329, 0.012, 9.77], [-3.05, 0.004, 9.77], [-4.618, 2.665, 9.785], [-6.156, -0.016, 9.844], [-1.503, 4.428, 10.391], [-0.023, 1.77, 10.392], [-12.291, 1.793, 10.395], [-10.789, -0.875, 10.401], [-9.22, 1.772, 10.4], [-3.078, 1.784, 10.401], [-7.729, -0.91, 10.437], [-4.578, 4.437, 10.44], [-6.154, 1.782, 10.45], [-8.576, -1.12, 12.755], [-3.699, -0.716, 12.747], [-0.946, 4.159, 12.778], [-11.322, -0.63, 12.789], [-0.313, 1.507, 12.802], [-11.979, 2.028, 12.807], [-9.099, 1.558, 12.826], [-3.23, 1.941, 12.828], [-6.164, 1.777, 12.877], [-6.139, -0.896, 13.168], [-13.05, 0.424, 14.967], [-1.986, 0.4, 14.963], [-10.28, 3.108, 14.985], [-7.552, 0.449, 15.031], [-4.746, 3.07, 15.028], [-4.782, 0.429, 15.064], [-7.507, 3.091, 15.092], [-10.296, 0.457, 15.128], [-1.984, 3.058, 15.107], [-13.049, -2.24, 15.129], [-3.376, 4.424, 17.166], [-0.586, 1.724, 17.163], [-8.902, -0.912, 17.188], [-6.148, 1.754, 17.214], [-11.683, 1.777, 17.202], [-0.61, 4.386, 17.171], [-11.657, -0.888, 17.178], [-6.142, -0.907, 17.194], [-3.364, 1.754, 17.174], [-8.921, 1.756, 17.225], [-1.975, 3.092, 19.305], [-13.048, -2.269, 19.316], [-7.539, 3.059, 19.35], [-4.77, 0.442, 19.326], [-10.297, 0.454, 19.36], [-1.983, 0.43, 19.298], [-13.038, 0.386, 19.328], [-7.552, 0.384, 19.356], [-4.756, 3.107, 19.317], [-10.287, 3.136, 19.364], [-3.384, 4.459, 21.431], [-0.579, 1.723, 21.449], [-8.916, -0.941, 21.588], [-6.148, 1.747, 21.456], [-11.67, 1.717, 21.485], [-0.594, 4.393, 21.43], [-11.679, -0.951, 21.549], [-6.171, -0.92, 21.483], [-3.351, 1.792, 21.434], [-8.915, 1.725, 21.497]]}, "structure_relaxed_in_r2scan": {"lattice_angstrom": [[0.0, 5.327, 0.0], [-13.841, -2.664, 0.0], [-4.049, -2.605, 39.446]], "species": ["Cu", "Cu", "Cu", "Cu", "Cu", "Au", "Au", "Au", "Au", "Au", "Au", "Au", "Au", "Au", "Cu", "Au", "Au", "Si", "Si", "Si", "Si", "Si", "Si", "Si", "Si", "Si", "C", "C", "C", "C", "C", "C", "C", "C", "C", "Si", "Si", "Si", "Si", "Si", "Si", "Si", "Si", "Si", "C", "C", "C", "C", "C", "C", "C", "C", "C", "Si", "Si", "Si", "Si", "Si", "Si", "Si", "Si", "Si", "C", "C", "C", "C", "C", "C", "C", "C", "C", "Si", "Si", "Si", "Si", "Si", "Si", "Si", "Si", "Si", "C", "C", "C", "C", "C", "C", "C", "C", "C", "Si", "Si", "Si", "Si", "Si", "Si", "Si", "Si", "Si", "C", "C", "C", "C", "C", "C", "C", "C", "C", "Si", "Si", "Si", "Si", "Si", "Si", "Si", "Si", "Si", "C", "C", "C", "C", "C", "C", "C", "C", "C", "Si", "Si", "Si", "Si", "Si", "Si", "Si", "Si", "Si", "C", "C", "C", "C", "C", "C", "C", "C", "C", "Si", "Si", "Si", "Si", "Si", "Si", "Si", "Si", "Si", "C", "C", "C", "C", "C", "C", "C", "C", "C", "Si", "Si", "Si", "Si", "Si", "Si", "Si", "Si", "Si", "C", "C", "C", "C", "C", "C", "C", "C", "C", "Si", "Si", "Si", "Si", "Si", "Si", "Si", "Si", "Si", "Au", "Au", "Au", "Au", "Au", "Au", "Au", "Au", "Au", "Cu", "Au", "Au", "Au", "Au", "Au", "Cu", "Cu", "Cu", "Cu", "Cu", "Au", "Au", "Au", "Au", "Au", "Au", "Au", "Au", "Au", "Au", "Cu", "Cu", "Cu", "Cu", "Cu", "Au", "Au", "Au", "Au", "Au", "Au", "Au", "Au", "Au", "Au", "Au", "Au", "Au", "Au", "Au"], "cartesian_positions_angstrom": [[-0.76, 3.076, -16.097], [-11.725, -2.249, -16.098], [-6.273, 3.076, -15.982], [-3.454, 0.198, -15.927], [-9.012, 0.122, -15.903], [-0.714, 0.422, -15.88], [-11.708, 0.401, -15.86], [-6.287, 0.396, -15.736], [-9.042, 2.767, -15.785], [-3.512, 2.844, -15.739], [-1.82, 4.17, -13.871], [-10.548, -1.178, -13.816], [-12.636, 2.08, -13.816], [-13.622, -0.583, -13.81], [-5.947, 2.023, -13.748], [-7.68, -1.188, -13.767], [-4.692, 4.416, -13.694], [-6.336, 0.248, -12.295], [-11.878, 0.252, -12.296], [-0.514, 0.272, -12.28], [-9.192, 0.264, -12.273], [-7.808, 2.279, -12.24], [-4.282, 2.448, -12.224], [-3.076, 0.281, -12.23], [-10.599, 2.319, -12.237], [-1.755, 2.397, -12.2], [-12.27, 0.014, -10.44], [-0.05, 0.023, -10.437], [-6.161, 0.006, -10.42], [-9.219, -0.003, -10.386], [-10.753, 2.66, -10.38], [-7.692, 2.641, -10.377], [-4.587, 2.652, -10.36], [-3.089, 0.009, -10.355], [-1.543, 2.674, -10.347], [-12.32, 1.792, -9.811], [-13.828, -0.87, -9.794], [-7.691, -0.901, -9.792], [-4.622, 4.438, -9.788], [-10.749, -0.89, -9.781], [-6.143, 1.772, -9.758], [-1.558, 4.448, -9.754], [-9.224, 1.765, -9.717], [-3.072, 1.776, -9.686], [-12.316, 1.783, -7.904], [-13.829, -0.882, -7.893], [-7.687, -0.893, -7.89], [-4.622, 4.441, -7.883], [-10.764, -0.889, -7.886], [-6.149, 1.772, -7.87], [-1.54, 4.443, -7.867], [-9.229, 1.771, -7.851], [-3.072, 1.775, -7.828], [-12.301, -1.774, -7.255], [-13.841, 0.89, -7.25], [-10.778, 0.887, -7.252], [-6.153, 3.55, -7.245], [-9.226, -1.773, -7.244], [-7.686, 0.88, -7.24], [-1.525, 0.89, -7.236], [-3.08, 3.56, -7.234], [-4.617, 0.882, -7.23], [-1.531, 0.89, -5.345], [-12.302, -1.778, -5.356], [-13.84, 0.887, -5.354], [-9.227, -1.774, -5.35], [-10.771, 0.888, -5.355], [-6.152, 3.55, -5.35], [-7.689, 0.885, -5.347], [-3.078, 3.556, -5.344], [-4.615, 0.886, -5.341], [-13.837, -0.887, -4.723], [-10.767, -0.888, -4.726], [-12.305, 1.776, -4.725], [-7.689, -0.889, -4.722], [-9.23, 1.775, -4.727], [-4.616, 4.439, -4.719], [-6.152, 1.775, -4.722], [-1.536, 4.44, -4.723], [-3.074, 1.777, -4.723], [-13.841, -0.888, -2.836], [-10.765, -0.888, -2.836], [-12.303, 1.776, -2.836], [-7.69, -0.888, -2.836], [-9.227, 1.776, -2.836], [-4.614, 4.44, -2.836], [-6.152, 1.776, -2.836], [-1.538, 4.44, -2.836], [-3.076, 1.776, -2.836], [-12.303, 0.0, -2.205], [-9.227, 0.0, -2.205], [-10.765, 2.664, -2.205], [-6.152, 0.0, -2.205], [-7.69, 2.664, -2.205], [-3.076, 0.0, -2.205], [-4.614, 2.664, -2.205], [0.0, 0.0, -2.205], [-1.538, 2.664, -2.205], [-12.303, 0.0, -0.312], [-9.227, 0.0, -0.312], [-10.765, 2.664, -0.312], [-6.152, 0.0, -0.312], [-7.69, 2.664, -0.312], [-3.076, 0.0, -0.312], [-4.614, 2.664, -0.312], [0.0, 0.0, -0.312], [-1.538, 2.664, -0.312], [-13.841, -0.888, 0.312], [-10.765, -0.888, 0.312], [-12.303, 1.776, 0.312], [-7.69, -0.888, 0.312], [-9.227, 1.776, 0.312], [-4.614, 4.44, 0.312], [-6.152, 1.776, 0.312], [-1.538, 4.44, 0.312], [-3.076, 1.776, 0.312], [-13.841, -0.888, 2.199], [-10.765, -0.888, 2.199], [-12.303, 1.776, 2.199], [-7.69, -0.888, 2.199], [-9.227, 1.776, 2.199], [-4.614, 4.44, 2.199], [-6.152, 1.776, 2.199], [-1.538, 4.44, 2.199], [-3.076, 1.776, 2.199], [-1.538, 0.888, 2.83], [-12.303, -1.776, 2.83], [-13.841, 0.888, 2.83], [-9.227, -1.776, 2.83], [-10.765, 0.888, 2.83], [-6.152, 3.552, 2.83], [-7.69, 0.888, 2.83], [-3.076, 3.552, 2.83], [-4.614, 0.888, 2.83], [-1.539, 0.89, 4.72], [-12.303, -1.774, 4.719], [-13.84, 0.891, 4.719], [-9.224, -1.773, 4.724], [-10.762, 0.889, 4.72], [-6.151, 3.549, 4.73], [-7.688, 0.887, 4.725], [-3.078, 3.553, 4.724], [-4.615, 0.885, 4.725], [-13.841, -0.885, 5.348], [-10.765, -0.886, 5.353], [-12.3, 1.778, 5.35], [-7.686, -0.887, 5.365], [-9.224, 1.778, 5.355], [-4.616, 4.439, 5.366], [-6.15, 1.772, 5.365], [-1.538, 4.442, 5.35], [-3.08, 1.776, 5.355], [-13.842, -0.884, 7.229], [-1.535, 4.442, 7.232], [-12.296, 1.78, 7.233], [-3.081, 1.777, 7.24], [-9.224, 1.78, 7.239], [-10.768, -0.884, 7.238], [-7.686, -0.887, 7.256], [-6.15, 1.769, 7.257], [-4.615, 4.44, 7.261], [-13.835, 2.667, 7.862], [-1.542, 2.664, 7.866], [-12.308, 0.006, 7.873], [-9.231, 0.004, 7.876], [-10.759, 2.67, 7.878], [-3.068, 0.002, 7.88], [-7.685, 2.662, 7.892], [-4.617, 2.663, 7.899], [-6.152, -0.003, 7.92], [-13.827, 2.668, 9.748], [-1.543, 2.662, 9.753], [-9.242, 0.005, 9.764], [-7.686, 2.654, 9.782], [-10.754, 2.674, 9.776], [-12.32, 0.011, 9.771], [-3.052, 0.006, 9.778], [-4.618, 2.662, 9.798], [-6.155, -0.012, 9.852], [-1.507, 4.429, 10.405], [-0.014, 1.773, 10.404], [-12.296, 1.788, 10.408], [-10.779, -0.877, 10.42], [-9.225, 1.775, 10.417], [-3.071, 1.783, 10.422], [-7.727, -0.91, 10.456], [-4.584, 4.433, 10.455], [-6.156, 1.782, 10.474], [-8.571, -1.155, 12.719], [-3.716, -0.692, 12.724], [-0.982, 4.163, 12.754], [-11.302, -0.651, 12.781], [-0.257, 1.513, 12.782], [-12.016, 2.007, 12.792], [-9.143, 1.526, 12.812], [-3.153, 1.959, 12.822], [-6.16, 1.781, 12.87], [-6.149, -0.883, 13.125], [-13.062, 0.424, 14.94], [-1.986, 0.403, 14.929], [-10.272, 3.103, 14.953], [-7.564, 0.434, 14.984], [-4.749, 3.093, 14.983], [-4.793, 0.446, 15.039], [-7.506, 3.086, 15.068], [-10.31, 0.443, 15.122], [-1.982, 3.06, 15.106], [-13.039, -2.235, 15.127], [-3.374, 4.426, 17.125], [-0.593, 1.734, 17.134], [-8.897, -0.913, 17.149], [-6.154, 1.762, 17.15], [-11.683, 1.781, 17.159], [-0.609, 4.396, 17.124], [-11.665, -0.884, 17.15], [-6.14, -0.899, 17.156], [-3.375, 1.755, 17.116], [-8.927, 1.755, 17.169], [-1.979, 3.088, 19.255], [-13.045, -2.262, 19.272], [-7.542, 3.058, 19.298], [-4.773, 0.432, 19.275], [-10.296, 0.445, 19.307], [-1.998, 0.427, 19.256], [-13.044, 0.403, 19.283], [-7.551, 0.392, 19.303], [-4.751, 3.093, 19.266], [-10.284, 3.132, 19.316], [-3.392, 4.453, 21.391], [-0.584, 1.718, 21.391], [-8.917, -0.951, 21.534], [-6.146, 1.74, 21.396], [-11.67, 1.711, 21.431], [-0.599, 4.39, 21.382], [-11.685, -0.958, 21.486], [-6.176, -0.929, 21.425], [-3.351, 1.785, 21.401], [-8.914, 1.718, 21.437]]}}, {"contact_face": "(110)", "contact_strains_percent": [2.3, -6.1], "area_angstrom2": 65.5, "formula": "C64Au41Cu12Si72", "electron_barrier_eV": 1.52, "hole_barrier_eV": 1.62, "interface_energy_J_per_m2": 1.53, "rough_electron_barrier_at_the_opposite_face_eV": 1.5, "k_mesh": [6, 2, 1], "largest_force_eV_per_angstrom": 0.082, "relaxation_settled": true, "thickest_mixed_layer_angstrom": 0.6, "contact_atoms": 53, "contact_atoms_over_3.6_angstrom_from_the_semiconductors": 32, "structure_from_the_learned_potential": {"lattice_angstrom": [[0.0, 5.327, 0.0], [-12.303, 0.0, 0.0], [4.865, 1.679, 35.926]], "species": ["Au", "Au", "Au", "Au", "Au", "Au", "Au", "Au", "Cu", "Cu", "Au", "Cu", "Au", "Au", "Au", "Au", "Au", "Si", "Si", "Si", "Si", "Si", "Si", "Si", "C", "C", "C", "C", "C", "C", "C", "C", "Si", "Si", "Si", "Si", "Si", "Si", "Si", "Si", "C", "C", "C", "C", "C", "C", "C", "C", "Si", "Si", "Si", "Si", "Si", "Si", "Si", "Si", "C", "C", "C", "C", "C", "C", "C", "C", "Si", "Si", "Si", "Si", "Si", "Si", "Si", "Si", "C", "C", "C", "C", "C", "C", "C", "C", "Si", "Si", "Si", "Si", "Si", "Si", "Si", "Si", "C", "C", "C", "C", "C", "C", "C", "C", "Si", "Si", "Si", "Si", "Si", "Si", "Si", "Si", "C", "C", "C", "C", "C", "C", "C", "C", "Si", "Si", "Si", "Si", "Si", "Si", "Si", "Si", "C", "C", "C", "C", "C", "C", "C", "C", "Si", "Si", "Si", "Si", "Si", "Si", "Si", "Si", "C", "C", "C", "C", "C", "C", "C", "C", "Si", "Si", "Si", "Si", "Si", "Si", "Si", "Si", "Au", "Cu", "Au", "Au", "Au", "Au", "Au", "Au", "Si", "Cu", "Au", "Au", "Au", "Cu", "Au", "Au", "Au", "Au", "Au", "Cu", "Cu", "Cu", "Au", "Au", "Au", "Au", "Au", "Au", "Au", "Au", "Au", "Cu", "Cu", "Cu", "Au", "Au", "Au"], "cartesian_positions_angstrom": [[-1.877, 4.494, -14.595], [-10.213, 1.425, -14.133], [-6.04, 3.847, -14.104], [-6.104, 1.179, -14.176], [-3.197, 1.425, -13.486], [-11.062, 4.004, -13.474], [-8.335, 4.993, -13.073], [-0.348, 0.853, -12.843], [-8.08, 2.312, -12.857], [-3.836, 4.048, -12.894], [-1.381, 3.252, -12.172], [-10.317, 0.746, -11.494], [-5.201, 0.888, -11.509], [-6.258, 3.567, -11.252], [-9.652, 3.424, -11.098], [-2.528, 0.223, -11.058], [-12.382, 1.674, -9.994], [-4.293, 4.165, -9.869], [-7.856, 4.721, -9.794], [-2.897, 2.173, -9.718], [-11.211, 4.66, -9.716], [-6.599, 1.649, -9.745], [-8.987, 1.58, -9.706], [-1.24, 4.077, -9.675], [-4.584, 4.434, -7.968], [-7.707, 4.444, -7.909], [-6.168, 1.762, -7.907], [-3.06, 1.789, -7.87], [-10.789, 4.465, -7.864], [-9.235, 1.762, -7.846], [-1.523, 4.417, -7.819], [-12.298, 1.778, -7.792], [-4.604, 0.884, -7.314], [-6.147, 3.556, -7.316], [-9.249, 3.558, -7.277], [-1.518, 0.884, -7.248], [-10.784, 0.899, -7.22], [-3.066, 3.554, -7.219], [-12.293, 3.533, -7.195], [-7.698, 0.881, -7.206], [-12.298, 3.552, -5.315], [-1.543, 0.884, -5.345], [-9.23, 3.554, -5.368], [-10.76, 0.888, -5.329], [-6.149, 3.554, -5.395], [-7.688, 0.886, -5.335], [-3.083, 3.554, -5.337], [-4.615, 0.883, -5.393], [-10.762, 4.441, -4.714], [-12.306, 1.771, -4.715], [-7.688, 4.433, -4.73], [-9.23, 1.78, -4.718], [-4.619, 4.443, -4.732], [-6.144, 1.777, -4.736], [-1.538, 4.441, -4.715], [-3.079, 1.77, -4.729], [-10.765, 4.44, -2.836], [-12.303, 1.776, -2.836], [-7.69, 4.44, -2.836], [-9.227, 1.776, -2.836], [-4.614, 4.44, -2.836], [-6.152, 1.776, -2.836], [-1.538, 4.44, -2.836], [-3.076, 1.776, -2.836], [-9.227, 5.327, -2.205], [-10.765, 2.664, -2.205], [-6.152, 5.327, -2.205], [-7.69, 2.664, -2.205], [-3.076, 5.327, -2.205], [-4.614, 2.664, -2.205], [0.0, 0.0, -2.205], [-1.538, 2.664, -2.205], [-9.227, 5.327, -0.312], [-10.765, 2.664, -0.312], [-6.152, 5.327, -0.312], [-7.69, 2.664, -0.312], [-3.076, 5.327, -0.312], [-4.614, 2.664, -0.312], [0.0, 0.0, -0.312], [-1.538, 2.664, -0.312], [-10.765, 4.44, 0.312], [-12.303, 1.776, 0.312], [-7.69, 4.44, 0.312], [-9.227, 1.776, 0.312], [-4.614, 4.44, 0.312], [-6.152, 1.776, 0.312], [-1.538, 4.44, 0.312], [-3.076, 1.776, 0.312], [-10.765, 4.44, 2.199], [-12.303, 1.776, 2.199], [-7.69, 4.44, 2.199], [-9.227, 1.776, 2.199], [-4.614, 4.44, 2.199], [-6.152, 1.776, 2.199], [-1.538, 4.44, 2.199], [-3.076, 1.776, 2.199], [-12.303, 3.552, 2.83], [-1.538, 0.888, 2.83], [-9.227, 3.552, 2.83], [-10.765, 0.888, 2.83], [-6.152, 3.552, 2.83], [-7.69, 0.888, 2.83], [-3.076, 3.552, 2.83], [-4.614, 0.888, 2.83], [-12.302, 3.554, 4.726], [-1.538, 0.89, 4.726], [-9.227, 3.554, 4.727], [-10.764, 0.89, 4.724], [-6.15, 3.552, 4.73], [-7.688, 0.891, 4.729], [-3.076, 3.551, 4.73], [-4.613, 0.885, 4.73], [-10.766, 4.442, 5.35], [-12.3, 1.777, 5.345], [-7.689, 4.442, 5.348], [-9.229, 1.779, 5.348], [-4.613, 4.437, 5.354], [-6.149, 1.776, 5.352], [-1.537, 4.443, 5.346], [-3.077, 1.773, 5.35], [-12.297, 1.779, 7.234], [-1.536, 4.447, 7.236], [-9.231, 1.783, 7.24], [-10.768, 4.444, 7.243], [-7.689, 4.445, 7.241], [-6.148, 1.776, 7.25], [-3.077, 1.769, 7.248], [-4.613, 4.434, 7.254], [-1.531, 2.667, 7.841], [-7.693, 2.667, 7.861], [-12.302, 5.336, 7.872], [-9.232, 0.007, 7.863], [-10.768, 2.672, 7.876], [-6.15, 5.327, 7.874], [-4.608, 2.659, 7.881], [-3.074, 5.317, 7.877], [-1.526, 2.671, 9.715], [-9.233, 0.017, 9.759], [-0.003, 0.015, 9.779], [-7.695, 2.674, 9.756], [-10.77, 2.683, 9.791], [-6.148, 5.328, 9.782], [-4.598, 2.644, 9.81], [-3.077, 5.298, 9.797], [-3.026, 1.755, 10.365], [-7.703, 4.452, 10.388], [-6.167, 1.781, 10.396], [-10.766, 4.468, 10.427], [-9.232, 1.786, 10.408], [-1.514, 4.417, 10.411], [-0.02, 1.786, 10.432], [-4.623, 4.427, 10.444], [-1.959, 1.611, 12.582], [-11.776, 2.189, 12.714], [-7.834, 4.484, 12.763], [-10.721, 4.668, 12.836], [-6.447, 1.871, 12.799], [-9.229, 1.824, 12.837], [-1.321, 4.258, 12.841], [-4.832, 4.236, 12.878], [-4.21, 1.2, 13.244], [-3.218, 2.898, 14.651], [-0.214, 0.718, 14.865], [-10.73, 2.859, 15.082], [-2.871, 5.452, 15.089], [-7.544, 0.523, 15.018], [-7.98, 3.212, 15.211], [-9.901, 0.102, 15.665], [-5.344, 1.675, 15.518], [-5.388, 4.32, 15.772], [-1.07, 3.463, 15.924], [-7.359, 4.351, 17.514], [-11.489, 4.303, 17.499], [-3.232, 4.461, 17.494], [-7.389, 1.682, 17.453], [-11.554, 1.654, 17.449], [-3.186, 1.853, 17.294], [-5.3, 3.11, 18.782], [-5.236, 0.44, 18.752], [-9.42, 2.851, 19.053], [-9.431, 0.182, 18.555], [-1.224, 3.117, 18.854], [-1.324, 0.448, 18.874], [-7.126, 1.74, 20.244], [-11.593, 1.775, 20.254], [-3.324, 1.819, 20.198], [-7.399, 4.391, 20.285], [-11.434, 4.483, 20.241], [-3.366, 4.478, 20.363]]}, "structure_relaxed_in_r2scan": {"lattice_angstrom": [[0.0, 5.327, 0.0], [-12.303, 0.0, 0.0], [4.937, 1.582, 35.803]], "species": ["Au", "Au", "Au", "Au", "Au", "Au", "Au", "Au", "Cu", "Cu", "Au", "Cu", "Au", "Au", "Au", "Au", "Au", "Si", "Si", "Si", "Si", "Si", "Si", "Si", "C", "C", "C", "C", "C", "C", "C", "C", "Si", "Si", "Si", "Si", "Si", "Si", "Si", "Si", "C", "C", "C", "C", "C", "C", "C", "C", "Si", "Si", "Si", "Si", "Si", "Si", "Si", "Si", "C", "C", "C", "C", "C", "C", "C", "C", "Si", "Si", "Si", "Si", "Si", "Si", "Si", "Si", "C", "C", "C", "C", "C", "C", "C", "C", "Si", "Si", "Si", "Si", "Si", "Si", "Si", "Si", "C", "C", "C", "C", "C", "C", "C", "C", "Si", "Si", "Si", "Si", "Si", "Si", "Si", "Si", "C", "C", "C", "C", "C", "C", "C", "C", "Si", "Si", "Si", "Si", "Si", "Si", "Si", "Si", "C", "C", "C", "C", "C", "C", "C", "C", "Si", "Si", "Si", "Si", "Si", "Si", "Si", "Si", "C", "C", "C", "C", "C", "C", "C", "C", "Si", "Si", "Si", "Si", "Si", "Si", "Si", "Si", "Au", "Cu", "Au", "Au", "Au", "Au", "Au", "Au", "Si", "Cu", "Au", "Au", "Au", "Cu", "Au", "Au", "Au", "Au", "Au", "Cu", "Cu", "Cu", "Au", "Au", "Au", "Au", "Au", "Au", "Au", "Au", "Au", "Cu", "Cu", "Cu", "Au", "Au", "Au"], "cartesian_positions_angstrom": [[-1.918, 4.581, -14.598], [-10.232, 1.461, -14.086], [-6.054, 3.869, -14.057], [-6.155, 1.199, -14.223], [-3.225, 1.496, -13.449], [-11.005, 4.07, -13.507], [-8.347, 5.022, -13.062], [-0.382, 0.873, -12.807], [-8.043, 2.354, -12.832], [-3.832, 4.073, -12.869], [-1.302, 3.334, -12.215], [-10.334, 0.715, -11.462], [-5.262, 1.098, -11.568], [-6.197, 3.82, -11.21], [-9.749, 3.354, -11.111], [-2.593, 0.22, -11.04], [-12.448, 1.653, -9.967], [-4.223, 4.122, -9.819], [-7.976, 4.632, -9.781], [-2.89, 2.134, -9.656], [-11.266, 4.657, -9.717], [-6.572, 1.845, -9.765], [-8.912, 1.565, -9.725], [-1.262, 4.048, -9.679], [-4.568, 4.426, -7.951], [-7.71, 4.443, -7.907], [-6.154, 1.773, -7.923], [-3.044, 1.771, -7.829], [-10.798, 4.459, -7.875], [-9.224, 1.758, -7.867], [-1.521, 4.398, -7.815], [-12.295, 1.768, -7.79], [-4.597, 0.881, -7.313], [-6.141, 3.558, -7.31], [-9.254, 3.549, -7.282], [-1.511, 0.863, -7.232], [-10.771, 0.889, -7.233], [-3.057, 3.541, -7.191], [-12.294, 3.529, -7.19], [-7.693, 0.888, -7.219], [-12.297, 3.546, -5.311], [-1.537, 0.875, -5.333], [-9.231, 3.549, -5.371], [-10.756, 0.883, -5.335], [-6.148, 3.552, -5.391], [-7.684, 0.885, -5.342], [-3.08, 3.549, -5.32], [-4.617, 0.88, -5.389], [-10.76, 4.438, -4.717], [-12.3, 1.766, -4.716], [-7.689, 4.431, -4.736], [-9.229, 1.776, -4.724], [-4.619, 4.441, -4.73], [-6.143, 1.775, -4.738], [-1.534, 4.436, -4.709], [-3.078, 1.763, -4.727], [-10.765, 4.44, -2.836], [-12.303, 1.776, -2.836], [-7.69, 4.44, -2.836], [-9.227, 1.776, -2.836], [-4.614, 4.44, -2.836], [-6.152, 1.776, -2.836], [-1.538, 4.44, -2.836], [-3.076, 1.776, -2.836], [-9.227, 5.327, -2.205], [-10.765, 2.664, -2.205], [-6.152, 5.327, -2.205], [-7.69, 2.664, -2.205], [-3.076, 5.327, -2.205], [-4.614, 2.664, -2.205], [0.0, 0.0, -2.205], [-1.538, 2.664, -2.205], [-9.227, 5.327, -0.312], [-10.765, 2.664, -0.312], [-6.152, 5.327, -0.312], [-7.69, 2.664, -0.312], [-3.076, 5.327, -0.312], [-4.614, 2.664, -0.312], [0.0, 0.0, -0.312], [-1.538, 2.664, -0.312], [-10.765, 4.44, 0.312], [-12.303, 1.776, 0.312], [-7.69, 4.44, 0.312], [-9.227, 1.776, 0.312], [-4.614, 4.44, 0.312], [-6.152, 1.776, 0.312], [-1.538, 4.44, 0.312], [-3.076, 1.776, 0.312], [-10.765, 4.44, 2.199], [-12.303, 1.776, 2.199], [-7.69, 4.44, 2.199], [-9.227, 1.776, 2.199], [-4.614, 4.44, 2.199], [-6.152, 1.776, 2.199], [-1.538, 4.44, 2.199], [-3.076, 1.776, 2.199], [-12.303, 3.552, 2.83], [-1.538, 0.888, 2.83], [-9.227, 3.552, 2.83], [-10.765, 0.888, 2.83], [-6.152, 3.552, 2.83], [-7.69, 0.888, 2.83], [-3.076, 3.552, 2.83], [-4.614, 0.888, 2.83], [-12.305, 3.554, 4.724], [-1.54, 0.892, 4.723], [-9.23, 3.554, 4.726], [-10.767, 0.889, 4.724], [-6.154, 3.552, 4.727], [-7.692, 0.891, 4.728], [-3.078, 3.551, 4.727], [-4.617, 0.886, 4.728], [-10.769, 4.441, 5.353], [-12.303, 1.778, 5.349], [-7.693, 4.442, 5.351], [-9.233, 1.779, 5.352], [-4.616, 4.437, 5.354], [-6.153, 1.776, 5.354], [-1.54, 4.446, 5.345], [-3.08, 1.773, 5.351], [-12.305, 1.779, 7.237], [-1.543, 4.449, 7.229], [-9.24, 1.782, 7.242], [-10.774, 4.444, 7.244], [-7.695, 4.445, 7.241], [-6.154, 1.777, 7.25], [-3.081, 1.77, 7.245], [-4.62, 4.434, 7.25], [-1.538, 2.675, 7.845], [-7.702, 2.667, 7.866], [-12.312, 5.334, 7.88], [-9.239, 0.006, 7.872], [-10.778, 2.671, 7.886], [-6.156, 5.327, 7.877], [-4.612, 2.659, 7.884], [-3.08, 5.316, 7.88], [-1.541, 2.681, 9.715], [-9.244, 0.012, 9.765], [-0.017, 0.005, 9.777], [-7.71, 2.67, 9.76], [-10.787, 2.677, 9.801], [-6.156, 5.326, 9.782], [-4.608, 2.647, 9.813], [-3.085, 5.3, 9.796], [-3.034, 1.755, 10.358], [-7.71, 4.449, 10.388], [-6.18, 1.778, 10.389], [-10.784, 4.463, 10.433], [-9.249, 1.781, 10.42], [-1.528, 4.423, 10.437], [-0.046, 1.773, 10.442], [-4.629, 4.431, 10.435], [-1.952, 1.563, 12.544], [-11.77, 2.102, 12.706], [-7.822, 4.502, 12.748], [-10.753, 4.68, 12.814], [-6.466, 1.899, 12.775], [-9.213, 1.801, 12.829], [-1.31, 4.215, 12.862], [-4.813, 4.224, 12.852], [-4.23, 1.196, 13.166], [-3.209, 2.871, 14.576], [-0.242, 0.724, 14.901], [-10.709, 2.864, 15.041], [-2.885, 5.416, 15.029], [-7.53, 0.543, 14.989], [-7.968, 3.244, 15.191], [-9.907, 0.108, 15.594], [-5.322, 1.68, 15.462], [-5.372, 4.33, 15.788], [-1.074, 3.421, 15.847], [-7.334, 4.335, 17.501], [-11.504, 4.336, 17.401], [-3.183, 4.473, 17.475], [-7.355, 1.675, 17.393], [-11.501, 1.691, 17.417], [-3.146, 1.864, 17.232], [-5.262, 3.116, 18.711], [-5.197, 0.448, 18.682], [-9.346, 2.825, 19.025], [-9.413, 0.155, 18.458], [-1.188, 3.145, 18.755], [-1.292, 0.475, 18.856], [-7.071, 1.738, 20.167], [-11.542, 1.748, 20.159], [-3.316, 1.818, 20.084], [-7.361, 4.388, 20.224], [-11.383, 4.451, 20.149], [-3.344, 4.475, 20.306]]}}, {"contact_face": "(111)", "contact_strains_percent": [-6.1, -6.1], "area_angstrom2": 24.6, "formula": "C27Au17Cu5Si29", "electron_barrier_eV": 1.6, "hole_barrier_eV": 1.54, "interface_energy_J_per_m2": 0.8, "rough_electron_barrier_at_the_opposite_face_eV": 1.85, "k_mesh": [6, 6, 1], "largest_force_eV_per_angstrom": 0.04, "relaxation_settled": true, "thickest_mixed_layer_angstrom": 0.0, "contact_atoms": 22, "contact_atoms_over_3.6_angstrom_from_the_semiconductors": 15, "structure_from_the_learned_potential": {"lattice_angstrom": [[-0.0, 5.327, 0.0], [-4.614, -2.664, 0.0], [-3.337, -4.5, 39.118]], "species": ["Cu", "Au", "Au", "Au", "Cu", "Au", "Au", "Si", "Si", "C", "C", "C", "Si", "Si", "Si", "C", "C", "C", "Si", "Si", "Si", "C", "C", "C", "Si", "Si", "Si", "C", "C", "C", "Si", "Si", "Si", "C", "C", "C", "Si", "Si", "Si", "C", "C", "C", "Si", "Si", "Si", "C", "C", "C", "Si", "Si", "Si", "C", "C", "C", "Si", "Si", "Si", "C", "C", "C", "Si", "Si", "Si", "Au", "Au", "Au", "Cu", "Au", "Au", "Au", "Cu", "Au", "Au", "Au", "Cu", "Au", "Au", "Au"], "cartesian_positions_angstrom": [[-3.758, -2.249, -16.488], [-1.464, 1.775, -16.512], [-1.025, -0.985, -15.238], [-3.487, 0.077, -15.196], [-0.805, 1.312, -13.909], [-3.074, 2.682, -13.856], [-3.12, 0.019, -12.482], [-1.24, 2.897, -12.237], [-0.305, 5.071, -12.246], [-1.525, 2.674, -10.385], [-0.013, 0.012, -10.399], [-3.07, 0.001, -10.32], [-3.073, 1.773, -9.8], [-4.595, -0.883, -9.771], [-1.549, -0.876, -9.742], [-3.072, 1.784, -7.887], [-4.615, -0.89, -7.875], [-1.531, 4.439, -7.858], [-4.605, 0.887, -7.244], [-1.537, 0.892, -7.243], [-3.074, 3.554, -7.243], [-1.531, 0.89, -5.348], [-3.067, -1.778, -5.346], [-4.601, 0.889, -5.347], [-4.606, -0.888, -4.727], [-1.528, 4.44, -4.728], [-3.066, 1.776, -4.723], [-4.614, -0.888, -2.836], [-1.538, 4.44, -2.836], [-3.076, 1.776, -2.836], [-3.076, 0.0, -2.205], [0.0, 0.0, -2.205], [-1.538, 2.664, -2.205], [-3.076, 0.0, -0.312], [0.0, 0.0, -0.312], [-1.538, 2.664, -0.312], [-4.614, -0.888, 0.312], [-1.538, 4.44, 0.312], [-3.076, 1.776, 0.312], [-4.614, -0.888, 2.199], [-1.538, 4.44, 2.199], [-3.076, 1.776, 2.199], [-1.538, 0.888, 2.83], [-3.076, -1.776, 2.83], [-4.614, 0.888, 2.83], [-1.526, 0.881, 4.728], [-3.068, -1.781, 4.728], [-4.604, 0.877, 4.731], [-4.605, -0.898, 5.353], [-1.528, 4.433, 5.348], [-3.066, 1.77, 5.354], [-1.544, 4.435, 7.241], [-3.085, 1.771, 7.251], [-4.623, -0.896, 7.241], [-1.542, 2.66, 7.871], [-3.085, -0.01, 7.87], [-4.625, 2.661, 7.883], [-1.534, 2.681, 9.766], [-3.079, 0.0, 9.765], [-4.627, 2.677, 9.804], [-1.554, 4.443, 10.436], [-0.005, 1.8, 10.432], [-3.067, 1.782, 10.381], [-1.7, -0.97, 12.854], [-4.627, -0.737, 12.848], [-2.966, 1.711, 12.757], [-2.124, 1.198, 15.197], [-4.438, -0.091, 15.681], [-4.461, -2.775, 14.897], [-2.161, -1.469, 15.708], [-3.363, -0.802, 18.491], [-3.28, 1.847, 17.564], [-0.93, 0.574, 17.514], [-1.033, 3.277, 18.532], [0.263, 5.155, 19.974], [0.125, 2.524, 21.044], [-2.274, 3.709, 21.134], [-2.092, 1.012, 20.071]]}, "structure_relaxed_in_r2scan": {"lattice_angstrom": [[0.0, 5.327, 0.0], [-4.614, -2.664, 0.0], [-3.76, -4.277, 39.04]], "species": ["Cu", "Au", "Au", "Au", "Cu", "Au", "Au", "Si", "Si", "C", "C", "C", "Si", "Si", "Si", "C", "C", "C", "Si", "Si", "Si", "C", "C", "C", "Si", "Si", "Si", "C", "C", "C", "Si", "Si", "Si", "C", "C", "C", "Si", "Si", "Si", "C", "C", "C", "Si", "Si", "Si", "C", "C", "C", "Si", "Si", "Si", "C", "C", "C", "Si", "Si", "Si", "C", "C", "C", "Si", "Si", "Si", "Au", "Au", "Au", "Cu", "Au", "Au", "Au", "Cu", "Au", "Au", "Au", "Cu", "Au", "Au", "Au"], "cartesian_positions_angstrom": [[-3.842, -2.178, -16.523], [-1.515, 1.853, -16.445], [-1.15, -0.867, -15.312], [-3.629, 0.151, -15.218], [-0.812, 1.314, -13.883], [-3.075, 2.713, -13.88], [-3.116, 0.027, -12.48], [-1.245, 2.911, -12.236], [-0.294, 5.071, -12.238], [-1.528, 2.663, -10.395], [-0.012, -0.007, -10.395], [-3.069, -0.012, -10.331], [-3.071, 1.764, -9.799], [-4.604, -0.894, -9.774], [-1.546, -0.892, -9.737], [-3.075, 1.78, -7.89], [-4.616, -0.895, -7.877], [-1.536, 4.434, -7.858], [-4.608, 0.884, -7.248], [-1.54, 0.888, -7.246], [-3.079, 3.546, -7.243], [-1.539, 0.888, -5.349], [-3.077, -1.778, -5.348], [-4.61, 0.887, -5.35], [-4.614, -0.888, -4.726], [-1.538, 4.438, -4.728], [-3.075, 1.775, -4.724], [-4.614, -0.888, -2.836], [-1.538, 4.44, -2.836], [-3.076, 1.776, -2.836], [-3.076, 0.0, -2.205], [0.0, 0.0, -2.205], [-1.538, 2.664, -2.205], [-3.076, 0.0, -0.312], [0.0, 0.0, -0.312], [-1.538, 2.664, -0.312], [-4.614, -0.888, 0.312], [-1.538, 4.44, 0.312], [-3.076, 1.776, 0.312], [-4.614, -0.888, 2.199], [-1.538, 4.44, 2.199], [-3.076, 1.776, 2.199], [-1.538, 0.888, 2.83], [-3.076, -1.776, 2.83], [-4.614, 0.888, 2.83], [-1.54, 0.888, 4.727], [-3.076, -1.776, 4.727], [-4.615, 0.887, 4.727], [-4.615, -0.891, 5.35], [-1.537, 4.441, 5.351], [-3.079, 1.777, 5.353], [-1.535, 4.441, 7.242], [-3.08, 1.778, 7.247], [-4.615, -0.892, 7.241], [-1.535, 2.666, 7.866], [-3.077, -0.004, 7.866], [-4.618, 2.666, 7.888], [-1.533, 2.667, 9.755], [-3.077, -0.008, 9.754], [-4.62, 2.667, 9.818], [-1.556, 4.43, 10.424], [-0.001, 1.796, 10.428], [-3.06, 1.765, 10.378], [-1.741, -0.995, 12.817], [-4.626, -0.662, 12.82], [-2.888, 1.658, 12.735], [-2.108, 1.205, 15.186], [-4.427, -0.08, 15.71], [-4.458, -2.762, 14.809], [-2.156, -1.459, 15.704], [-3.309, -0.814, 18.44], [-3.247, 1.864, 17.566], [-0.912, 0.558, 17.516], [-0.976, 3.258, 18.447], [0.303, 5.072, 20.037], [0.228, 2.45, 20.942], [-2.164, 3.659, 21.045], [-2.03, 0.989, 20.086]]}}], "notes_on_the_results": {"notes": ["the search could add or remove atoms at the chemical potentials given, as if from a reservoir, and the interface energy includes what that gained; had the two crystals been their only source, with pure elements left over, the same cells would give 1.55 J/m², or less if those elements reacted in turn", "in cell 3 the thin contact has sheared, changed its structure or lost its order, as most atoms in its middle have left its crystal's sites, and the interface energy includes what that gained"]}, "run_times": ["structure search with the learned potential PET-MAD, 3 runs (73 to 238 atoms): 534 to 1,083 s each on 16 vCPUs (AMD EPYC).", "r²SCAN relaxation in our DFT code, 2 runs (189 to 238 atoms): 602 to 762 s each on 16 vCPUs (AMD EPYC, Intel Xeon).", "r²SCAN single point in our DFT code (238 atoms): 3,873 s on 16 vCPUs (Intel Xeon).", "r²SCAN single point in our DFT code (189 atoms): 310 s on 16 vCPUs (Intel Xeon).", "structure search with the learned potential PET-MAD (78 atoms): 768 s on 16 vCPUs (AMD EPYC).", "r²SCAN relaxation of a contact's cell in our DFT code (78 atoms): 71 s on 16 vCPUs (AMD EPYC).", "r²SCAN single point of a contact's cell in our DFT code (78 atoms): 39 s on 16 vCPUs (AMD EPYC).", "r²SCAN single point of the bulk semiconductor in our DFT code (8 atoms): 3 s on 16 vCPUs (AMD EPYC).", "r²SCAN single points of the bulk references in our DFT code, 5 runs (1 to 8 atoms): 4 to 8 s each on 8 vCPUs (AMD EPYC, Intel Xeon).", "r²SCAN single points of the bulk references in our DFT code (2 atoms): 4 s on 16 vCPUs (AMD EPYC)."]}